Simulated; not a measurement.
{"formula": "BaAg2MnV2O8", "space_group": "P-3", "property": "refractive index and optical absorption", "method": {"name": "r²SCAN+U by independent particles, moved to HSE06's gap, without excitons, local fields, phonons or spin–orbit coupling", "program": "dft", "known_error": "We have no test on magnets, and in our tests on 54 other crystals with direct gaps over 1.2 eV, it missed the refractive index measured below the gap by 3% on average."}, "notes": ["In a magnet one shift for all transitions is crude, and those within an ion's own shell, which colour many such crystals, are missing.", "The onsets share the error of HSE06's gap. In our tests on 44 magnetic insulators of 3d metals, HSE06 missed the measured gap, mostly an edge of absorption, by 0.7 eV on average, and was usually too wide.", "The remaining notes are on the crystal's structure and ground state.", "In our tests on oxides, the gap in r²SCAN with a U missed measured ones by 0.5 eV on average, and was about as often too wide as too narrow.", "r²SCAN+U can choose the wrong magnetic order, or give one to a crystal that really has none."], "caution": "The crystal's structure or ground state is in some doubt; see the notes after the results.", "values": {"refractive_index_at_long_wavelengths": 2.15, "electronic_permittivity": 4.62, "refractive_index_at_589_nm": 2.24, "refractive_index_at_589_nm_by_polarisation": {"across c": 2.23, "along c": 2.24}, "birefringence_at_long_wavelengths": 0.025, "birefringence_at_589_nm": 0.012, "abbe_number": 17, "onset_of_direct_absorption_at_1_per_μm_eV": 3.58, "onset_above_band_gap_eV": 0.11, "onset_of_direct_absorption_at_10_per_μm_eV": 3.71, "direct_absorption_at_589_nm_per_μm": 0, "efficiency_of_an_ideal_solar_cell_0.5_μm_thick_by_direct_absorption_percent": 0.9}, "structure": {"cell": {"a": 5.556, "c": 7.291}, "sites": [["Ag", "2d", "1/3", "2/3", 0.318], ["Ba", "1a", 0, 0, 0], ["Mn", "1b", 0, 0, 0.5], ["V", "2d", "1/3", "2/3", 0.7547], ["O", "2d", "1/3", "2/3", 0.9846], ["O", "6g", 0.0865, 0.3365, 0.6822]], "relaxed_in": "r²SCAN+U (U = 1.7 eV on Mn and 1 eV on V)", "starting_structure": "a measured one from the Crystallography Open Database"}, "ground_state": {"method": "r²SCAN+U", "program": "dft", "energy_above_hull_meV_per_atom": 8, "magnetic_order": "ferromagnetic", "kind_of_order_is_decided_in_this_method": false}, "notes_on_the_results": {"notes": ["Every transition is moved up by 1.01 eV, which makes the least direct gap 3.58 eV, as in HSE06. The band gap in HSE06 is 3.48 eV, and without phonons nothing is absorbed between the two.", "The transition across r²SCAN+U's least direct gap, at L, is weak: its Kane energy 2|p|²/m is 0.24 eV, as a mean over polarisations (0.27 across c and 0.19 along c). The first transition at that point whose mean Kane energy is 1 eV or more lies 1.66 eV higher.", "The polarisations' onsets lie close together: their spread, from where one reaches 1 per μm to where all do, is 0.01 eV.", "Up to 11 eV, the mean ε₂, smoothed, has peaks of 2.8 at 3.8 eV, 5.3 at 5.2 eV, 5.9 at 6.2 eV and 5.2 at 9.3 eV.", "The remaining notes are on the crystal's structure and ground state.", "The magnetic order is undecided, since the lowest states are too close to rank with confidence.", "The gap depends on the order: in r²SCAN+U and on the same k-points, another state, with opposed spins and no net moment, has a gap that is 0.06 eV wider."]}, "run_times": {"this_property": ["HSE06 single point with band energies (14 atoms, 36 k-points, bands at 1 k-point, spin-polarised): 96 s on 16 vCPUs (AMD EPYC).", "r²SCAN+U single point with independent-particle optics, 2 runs (14 atoms, 192 k-points, spin-polarised): 18 s (1 k-point for the optics, 43 empty bands) and 3.9 min (63 empty bands) on 16 vCPUs (AMD EPYC).", "Together these used 93 vCPU-minutes."]}}